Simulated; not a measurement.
{"formula": "LiYF4", "space_group": "I4_1/a", "property": "band gap under pressure", "method": {"name": "r²SCAN, from cells of slightly less and more volume with the shape and atoms relaxed, at 0 K", "program": "dft", "known_error": "In our tests of r²SCAN on nine mostly stiff crystals without moments, the gap's dE/d ln V was on average 1.0 eV from the measured one and its dE/dP 7 meV per GPa, though a soft crystal's error per GPa can be many times that."}, "notes": ["The remaining notes are on the crystal's structure and ground state.", "The gap of a halide in r²SCAN is typically 25 to 35% too narrow, by our tests."], "caution": "Some of these results are doubtful; see the notes after them.", "structure": {"origin_choice": 2, "cell": {"a": 5.158, "c": 10.73}, "sites": [["Li", "4a", 0, 0.25, 0.125], ["Y", "4b", 0, 0.25, 0.625], ["F", "16f", 0.1638, 0.0305, 0.794]], "relaxed_in": "r²SCAN", "starting_structure": "a calculated one from the Materials Project"}, "values": {"gap_slope_with_pressure_meV_per_GPa": null, "gap_slope_with_log_volume_eV": null, "least_direct_gap_slope_with_log_volume_eV": -5.67, "hydrostatic_bulk_modulus_GPa": 86.4}, "measured": ["The measured bulk modulus is 81 GPa, from the elastic constants (assessed by Minisini et al., arXiv:cond-mat/0505300, 2005).", "Crystals usually soften as they warm, so a modulus that is measured at room temperature tends to lie below the true one at 0 K.", "Measured: bulk modulus 81 GPa (Voigt average of ultrasonic elastic constants).", "Measured: bulk modulus 81 GPa."], "ground_state": {"method": "r²SCAN", "program": "dft", "energy_above_hull_meV_per_atom": 0, "band_gap_eV": 8.92, "magnetic_order": "none"}, "notes_on_the_results": {"notes": ["With 2% less and more volume (steps of 0.02 in ln V), and the shape and atoms relaxed, the pressure changes by +1.80 and −1.65 GPa, which is a bulk modulus of 86.4 GPa. Each 1% of volume changes a by 0.40% and c by 0.20%.", "The r²SCAN gap changes by +76 meV when squeezed and by −118 meV when stretched. Those make no single slope, as the bottom of the conduction bands moves to another k-point when squeezed. The squeezed side alone gives a dE/d ln V of −3.78 eV and the stretched side −5.89, and neither counts as a result.", "The least direct gap changes by +109 meV when squeezed and by −118 meV when stretched, so its dE/d ln V is −5.67 eV and its dE/dP is 65.7 meV per GPa.", "The remaining notes are on the crystal's structure and ground state.", "The crystal's relaxation began in space group C2/c with 12 atoms in the primitive cell, and ended within 0.03 Å of the higher symmetry of space group I4_1/a.", "Learned potentials relaxed some other structures of this formula and put them higher, and DFT didn't calculate them, so one may still be lower."]}, "run_times": {"this_property": ["r²SCAN relaxation in a fixed cell, 7 runs (12 atoms, 245 k-points): from 6 s (1 step) to 16 s (5 steps) on 16 vCPUs (AMD EPYC), summing to 63 s.", "r²SCAN single point with band energies, 3 runs (12 atoms): from 9 s (75 k-points, bands at 46 k-points) to 9 s (72 k-points, bands at 45 k-points) on 4 vCPUs (AMD EPYC), summing to 27 s.", "Together these used 19 vCPU-minutes."]}}